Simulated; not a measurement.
{"formula": "CdZn4S5", "space_group": "P3m1", "property": "dielectric response", "method": {"name": "r²SCAN perturbation theory, at 0 K", "program": "dft", "known_error": "In our tests against measurements, in r²SCAN, electronic permittivities of main-group and closed-shell compounds were typically 4% too high (65 crystals), and static ones under 20 were 4% off (85, mostly measured at room temperature)."}, "notes": ["The indices and the reflectance, at normal incidence, hold well below the gap and above the vibrations, and the polarisability is by Clausius and Mossotti's relation. A single permittivity is a mean over directions, and the single index and the reflectance follow from the mean electronic permittivity. The principal indices are listed lowest first, and the birefringence is their spread.", "Tensors have x along a and y in the plane of a and b, and a Born tensor is that of the atom at its site's listed position, with a row for each direction of the field. An element's sites are numbered in the structure's order.", "The listed frequencies are harmonic, at Γ and transverse, with each degenerate set given once. Stability away from Γ wasn't calculated.", "The static permittivity is for a cell that keeps its shape, so it leaves out any part from a piezoelectric strain.", "The remaining notes are on the crystal's structure and ground state.", "The gap in r²SCAN is typically 20 to 30% too narrow, by our tests."], "caution": "Some of these results are doubtful; see the notes after them.", "structure": {"cell": {"a": 3.864, "c": 31.972}, "sites": [["Cd", "1a", 0, 0, 0], ["Cd", "1a", 0, 0, 0.2094], ["Zn", "1a", 0, 0, 0.4092], ["Zn", "1a", 0, 0, 0.6029], ["Zn", "1a", 0, 0, 0.7966], ["Zn", "1b", "1/3", "2/3", 0.1027], ["Zn", "1b", "1/3", "2/3", 0.3123], ["Zn", "1b", "1/3", "2/3", 0.506], ["Zn", "1b", "1/3", "2/3", 0.6998], ["Zn", "1b", "1/3", "2/3", 0.8932], ["S", "1a", 0, 0, 0.0791], ["S", "1a", 0, 0, 0.2885], ["S", "1a", 0, 0, 0.4822], ["S", "1a", 0, 0, 0.676], ["S", "1a", 0, 0, 0.8697], ["S", "1b", "1/3", "2/3", 0.1754], ["S", "1b", "1/3", "2/3", 0.3854], ["S", "1b", "1/3", "2/3", 0.5791], ["S", "1b", "1/3", "2/3", 0.7728], ["S", "1b", "1/3", "2/3", 0.9659]], "relaxed_in": "r²SCAN", "starting_structure": "a calculated one from the Materials Project"}, "values": {"static_permittivity": 8.63, "electronic_permittivity": 5.43, "ionic_permittivity": 3.21, "refractive_index": 2.33, "principal_refractive_indices": [2.315, 2.315, 2.359], "birefringence": 0.044, "reflectance_below_the_gap": 0.159, "electronic_polarisability_Å3_per_formula_unit": 29.4, "static_permittivity_tensor": [[8.53, 0, 0], [0, 8.53, 0], [0, 0, 8.85]], "electronic_permittivity_tensor": [[5.36, 0, 0], [0, 5.36, 0], [0, 0, 5.56]], "born_charges_e": [{"site": "Cd1", "mean": 2.03, "tensor": [[1.97, 0, 0], [0, 1.97, 0], [0, 0, 2.15]]}, {"site": "Cd2", "mean": 2.03, "tensor": [[1.98, 0, 0], [0, 1.98, 0], [0, 0, 2.15]]}, {"site": "Zn1", "mean": 2.02, "tensor": [[1.98, 0, 0], [0, 1.98, 0], [0, 0, 2.09]]}, {"site": "Zn2", "mean": 2.02, "tensor": [[1.98, 0, 0], [0, 1.98, 0], [0, 0, 2.1]]}, {"site": "Zn3", "mean": 2.02, "tensor": [[1.98, 0, 0], [0, 1.98, 0], [0, 0, 2.09]]}, {"site": "Zn4", "mean": 2.0, "tensor": [[1.99, 0, 0], [0, 1.99, 0], [0, 0, 2.03]]}, {"site": "Zn5", "mean": 2.0}, {"site": "Zn6", "mean": 2.02, "tensor": [[1.98, 0, 0], [0, 1.98, 0], [0, 0, 2.1]]}, {"site": "Zn7", "mean": 2.02, "tensor": [[1.98, 0, 0], [0, 1.98, 0], [0, 0, 2.1]]}, {"site": "Zn8", "mean": 2.02, "tensor": [[1.96, 0, 0], [0, 1.96, 0], [0, 0, 2.13]]}, {"site": "S1", "mean": -2.02, "tensor": [[-2.05, 0, 0], [0, -2.05, 0], [0, 0, -1.97]]}, {"site": "S2", "mean": -2.02, "tensor": [[-2.03, 0, 0], [0, -2.03, 0], [0, 0, -2.01]]}, {"site": "S3", "mean": -2.02, "tensor": [[-1.98, 0, 0], [0, -1.98, 0], [0, 0, -2.1]]}, {"site": "S4", "mean": -2.02, "tensor": [[-1.98, 0, 0], [0, -1.98, 0], [0, 0, -2.1]]}, {"site": "S5", "mean": -2.02, "tensor": [[-2.0, 0, 0], [0, -2.0, 0], [0, 0, -2.06]]}, {"site": "S6", "mean": -2.01, "tensor": [[-1.91, 0, 0], [0, -1.91, 0], [0, 0, -2.21]]}, {"site": "S7", "mean": -2.02, "tensor": [[-1.99, 0, 0], [0, -1.99, 0], [0, 0, -2.09]]}, {"site": "S8", "mean": -2.02, "tensor": [[-1.98, 0, 0], [0, -1.98, 0], [0, 0, -2.1]]}, {"site": "S9", "mean": -2.02, "tensor": [[-1.98, 0, 0], [0, -1.98, 0], [0, 0, -2.1]]}, {"site": "S10", "mean": -2.01, "tensor": [[-1.9, 0, 0], [0, -1.9, 0], [0, 0, -2.22]]}], "infrared_active_frequencies_cm-1": [24, 24, 39, 46, 51, 56, 59, 60, 64, 69, 71, 108, 116, 150, 157, 174, 181, 189, 257, 259, 261, 262, 262, 264, 265, 266, 267, 267, 268, 316, 321, 337, 337, 338, 338, 339, 346, 348], "permittivity_that_each_adds": [0.01, 0.0, 0.0, 0.0, 0.01, 0.0, 0.0, 0.0, 0.0, 0.0, 0.0, 0.0, 0.0, 0.0, 0.0, 0.0, 0.0, 0.0, 0.89, 0.1, 1.02, 0.0, 0.04, 0.01, 0.01, 0.01, 1.06, 0.01, 0.0, 0.0, 0.02, 0.0, 0.0, 0.0, 0.0, 0.0, 0.0, 0.0], "other_optical_frequencies_cm-1": [], "highest_polar_longitudinal_frequency_cm-1": 348}, "measured": ["Measured on Cd0.2Zn0.8S (alloy): electronic permittivity 5.1 (infrared reflection).", "Measured on Cd0.2Zn0.8S (alloy): zone-centre LO phonon 348 cm⁻¹ (main oscillator of two-mode spectrum, infrared reflection)."], "ground_state": {"method": "r²SCAN", "program": "dft", "energy_above_hull_meV_per_atom": 23, "magnetic_order": "none"}, "notes_on_the_results": {"notes": ["The k-mesh may be coarse for the vibrations. It wasn't refined further, since a small error in their forces would change the static permittivity by under 4%.", "Of the 3.21 that the ions add to the mean permittivity, 1.06 comes from the vibration at 267 cm⁻¹ (kinetic energy 70% S and 26% Zn), 1.02 from that at 261 cm⁻¹ (68% S and 32% Zn) and 0.89 from that at 257 cm⁻¹ (70% S and 25% Zn). The polar vibrations' mean frequency, weighted by what each adds and taken over inverse squares, is 262 cm⁻¹. That leaves out those under 257 cm⁻¹, which together add only 0.02.", "The lowest optical vibration's kinetic energy is 45% Zn, 28% S and 27% Cd, and the highest one's 82% S and 13% Zn."]}, "run_times": {"this_property": ["r²SCAN DFPT Γ-point phonons, permittivity and Born charges with their ground state (20 atoms, 49 k-points, further k-points of its own for the field's response): 2.2 min on 16 vCPUs (AMD EPYC)."]}}